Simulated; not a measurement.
{"formula": "Y2MnGa8", "space_group": "P4/mmm", "property": "plasma frequency and Fermi velocity", "method": {"name": "r²SCAN", "program": "The DFT code and BoltzTraP2 26.3.1", "known_error": "In our tests on 28 metals, its plasma frequencies missed the measured ones by 13% in the median and were mostly too high, most of all in the magnets Fe and FeSn, at 1.7 and 2.6 times the measured."}, "notes": ["BoltzTraP2 interpolated the bands from 840 irreducible k-points. The sums over the Fermi surface are at 300 K, without spin–orbit coupling. The plasma frequency is Drude's, unscreened. All electrons are taken to have one mean free path λ, which isn't calculated. Correlations that make electrons heavier are left out.", "These are the figures of the magnetic order that is given, and can change much with that order.", "The remaining notes are on the crystal's structure and ground state.", "r²SCAN can give a metal moments that are too large, or that the real one lacks, and can choose the wrong order."], "values": {"plasma_frequency_eV": 3.54, "rms_fermi_velocity_1e5_m_per_s": 5.23, "resistivity_times_mean_free_path_1e-16_ohm_m2": 22.4, "lowest_plasma_frequency_eV": 3.35, "highest_plasma_frequency_eV": 3.89, "resistivity_times_mean_free_path_along_best_axis_1e-16_ohm_m2": 18.9, "resistivity_times_mean_free_path_along_worst_axis_1e-16_ohm_m2": 24.7}, "structure": {"cell": {"a": 4.277, "c": 11.111}, "sites": [["Y", "2g", 0, 0, 0.3092], ["Mn", "1a", 0, 0, 0], ["Ga", "2e", 0, 0.5, 0.5], ["Ga", "2h", 0.5, 0.5, 0.3062], ["Ga", "4i", 0, 0.5, 0.1198]], "relaxed_in": "r²SCAN", "starting_structure": "a calculated one, made by putting other elements into a structure from the Materials Project or the Crystallography Open Database and relaxing it with the learned potential PET-OMat"}, "ground_state": {"method": "r²SCAN", "program": "dft", "energy_above_hull_meV_per_atom": 47, "magnetic_order": "antiferromagnetic"}, "notes_on_the_results": {"notes": ["The plasma frequency is 3.35 eV in the ab plane and 3.89 along c, with a root mean square of 3.54. On their own k-mesh, these sums have 0.32 states per eV and atom at the Fermi level.", "The resistivity times λ is 24.7 × 10⁻¹⁶ Ω m² in the ab plane and 18.9 along c, with a harmonic mean of 22.4."]}, "run_times": {"this_property": ["r²SCAN single point with band energies, 10 runs (22 atoms, 256 k-points, spin-polarised): from 35 s (bands at 30 k-points) to 2.9 min (bands at 320 k-points) on 16 vCPUs, summing to 20 min.", "BoltzTraP2, band interpolation and Boltzmann transport, 5 runs (22 atoms): from 5 s (14 bands, 30 irreducible k-points) to 14 s (16 bands, 840 irreducible k-points) on 4 vCPUs (AMD EPYC), summing to 42 s.", "Together these used 5.4 vCPU-hours."]}}